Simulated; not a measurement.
{"formula": "AgNi2Se3", "space_group": "P-3m1", "property": "optical response and colour of a metal", "method": {"name": "r²SCAN", "program": "dft", "known_error": "In our tests on 21 metals, its reflectance near 633 nm missed the measured one by 4 percentage points in the median, but by 19 to 28 in copper, TiN and AuAl₂, and in an earlier test by 38 in VN."}, "notes": ["The spectrum is that of independent particles, without local fields or spin–orbit coupling. The free electrons' damping isn't calculated, but taken as 0.1 eV. The transitions between bands are smeared by 0.1 eV, and their lifetimes, which would smooth peaks and dips, are left out.", "A reflectance is a flat surface's at normal incidence, and the colour is that of its mirror reflection in daylight. They and ε are means over polarisations. The film is free-standing and has that mean ε, and the sunlight is AM1.5G. The sphere is far smaller than the wavelength, and a value for a range is a mean over photon energy.", "The remaining notes are on the crystal's structure and ground state.", "r²SCAN puts Cu's and Ag's filled d levels too high, so such a compound's gap is typically 0.6 to 1.1 eV too narrow, and can close."], "caution": "Some of these results are doubtful; see the notes after them.", "values": {"unscreened_plasma_energy_of_free_electrons_eV": null, "polarisation_of_plasmon_and_onset": "none, as they are those of the mean ε", "lowest_plasmon_eV": null, "interband_onset_eV": null, "reflectance_percent": {"450 nm": 50, "550 nm": 52, "633 nm": 54, "650 nm": 55}, "permittivity_at_633_nm": {"ε1": 1.7, "ε2": 22}, "interband_ε2": {"0.5 eV": 32, "0.75 eV": 22, "1 eV": 19, "1.25 eV": 23, "1.5 eV": 23, "2 eV": 21, "3 eV": 8.9, "5 eV": 5.6}, "colour_CIELAB": {"L*": 77, "a*": 0, "b*": 2, "C*": 2}, "sunlight_absorbed_by_an_opaque_piece_percent": 49, "daylight_through_a_10_nm_film_percent": 24, "width_of_hyperbolic_range_eV": 0.0, "absorption_of_a_small_sphere_in_water_um2_per_um3": {"400 to 700 nm": 18, "700 to 1350 nm": 3.9}, "mean_interband_ε2_from_800_to_2500_nm": 22}, "structure": {"cell": {"a": 7.013, "c": 5.178}, "sites": [["Ag", "2d", "1/3", "2/3", 0.3479], ["Ni", "1a", 0, 0, 0], ["Ni", "3e", 0.5, 0, 0], ["Se", "6i", 0.1739, 0.8261, 0.7733]], "relaxed_in": "r²SCAN", "starting_structure": "a calculated one from the Alexandria database"}, "ground_state": {"method": "r²SCAN", "program": "dft", "energy_above_hull_meV_per_atom": 27, "magnetic_order": "none"}, "notes_on_the_results": {"notes": ["In this method it is a semimetal, whose few free carriers depend on how the Fermi level is smeared. Their plasma energy comes out about 1.0 eV (1.2 across c and 0.6 along c), which is too rough to count as a value, and the plasmon gets none either.", "Up to 8 eV, the mean ε₂ of the transitions between bands has a local peak of 26 at 1.7 eV. It is already over 1 at 0.3 eV, the lowest energy that is looked at, so no onset is given.", "At 633 nm, by axis, ε is 2.8 + 22i across c and −0.47 + 20i along c.", "The absorption of a small sphere of it in water has no strong, clear peak between 0.5 and 5 eV, but rises to 58 μm² per μm³ by 5 eV. The sphere's plasmon needs ε₁ near −3.5 and a small ε₂.", "From 2.26 eV to 4.10 eV, ε₁ is negative for one polarisation and positive for another, and that is the widest of several such stretches. But to count as hyperbolic it has to be larger in size than ε₂ in both, and no such range is 0.05 eV wide. Within that stretch it comes nearest at 3.18 eV, where ε is −3.1 + 8.0i across c and 2.3 + 5.8i along c."]}, "run_times": {"this_property": ["r²SCAN single point with independent-particle optics (12 atoms, 252 k-points, 63-point k-mesh for the optics, 189 bands, k·p interpolation between the k-points): 2.1 min on 4 vCPUs (Intel Xeon)."]}}